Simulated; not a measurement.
{"material": "amorphous Ga₇₉Ge₂₁ oxide", "nominal_atomic_percent": {"Ga": 30.33, "Ge": 8.06, "O": 61.61}, "how_its_cells_were_made": "The learned potential PET-MAD-S 1.6 cooled 6 melts of about 99 atoms (starting temperature 3200 to 3600 K) at 71 to 80 K/ps, with its pressure corrected to DFT's, to 45% of their starting temperature, and then to 300 K in a few ps. VASP, in r²SCAN+rVV10 without spin, then relaxed each glass's atoms and volume at 0 K. Springs kept the hot anions from pairing. So fast a quench leaves more disorder than a real glass has, and the composition may really crystallise or unmix.", "cell": "Number 3 of 6. One cell's values scatter about the glass's.", "atoms_in_the_cell": {"Ga": 30, "Ge": 8, "O": 61}, "structure": {"method": "A learned potential's quench, last relaxed in r²SCAN+rVV10 by our DFT code.", "cubic_cell_side_angstrom": 10.675, "positions_angstrom": {"Ga": [[6.85, 3.02, 0.11], [0.45, 10.11, 0.64], [5.64, 0.34, 9.65], [0.65, 4.33, 8.91], [1.71, 1.4, 9.25], [3.02, 9.26, 9.31], [5.08, 4.68, 2.51], [2.4, 7.1, 2.31], [5.59, 0.58, 2.19], [3.82, 0.51, 6.82], [1.57, 2.86, 6.23], [9.86, 7.43, 5.0], [7.53, 3.11, 3.01], [4.66, 8.04, 6.04], [1.58, 9.01, 6.79], [6.54, 10.34, 5.0], [7.1, 6.46, 6.33], [6.69, 7.3, 3.67], [4.31, 1.99, 4.3], [0.74, 9.74, 3.75], [10.32, 7.79, 9.14], [2.98, 10.16, 1.99], [7.87, 6.3, 10.39], [8.68, 0.35, 2.74], [8.19, 0.93, 8.06], [10.57, 5.13, 1.23], [9.7, 2.21, 0.29], [6.65, 8.47, 8.88], [5.23, 7.82, 1.1], [5.59, 2.98, 7.91]], "Ge": [[9.65, 10.42, 6.0], [3.7, 3.56, 10.47], [9.28, 8.14, 1.72], [2.32, 6.45, 10.14], [10.05, 4.03, 4.32], [4.31, 4.98, 5.6], [8.28, 4.12, 8.23], [1.75, 6.05, 5.17]], "O": [[4.9, 9.37, 9.45], [0.89, 10.22, 5.57], [5.95, 1.33, 0.5], [3.03, 1.99, 10.38], [0.8, 8.97, 8.42], [8.5, 7.5, 9.08], [5.82, 5.86, 5.14], [5.03, 1.25, 8.14], [6.13, 7.82, 7.22], [5.79, 8.64, 4.69], [7.57, 8.06, 2.21], [9.26, 9.98, 1.4], [7.0, 10.56, 3.22], [2.28, 4.57, 5.96], [2.31, 5.83, 3.55], [7.41, 2.68, 7.6], [4.55, 4.02, 6.99], [8.1, 6.85, 4.83], [7.95, 4.51, 9.98], [10.53, 8.34, 0.3], [5.97, 2.2, 3.26], [1.42, 2.82, 8.09], [10.57, 5.61, 4.99], [1.33, 6.23, 1.02], [8.7, 2.03, 1.92], [9.42, 8.68, 6.27], [4.33, 3.95, 4.12], [3.51, 7.14, 0.79], [0.65, 6.19, 9.22], [5.41, 6.54, 2.53], [9.13, 6.33, 1.11], [9.68, 10.67, 4.18], [10.32, 8.1, 3.24], [0.22, 0.97, 10.3], [6.32, 7.29, 10.37], [7.83, 0.17, 6.18], [7.19, 5.32, 7.67], [2.57, 0.13, 8.25], [2.97, 1.8, 5.72], [8.25, 2.03, 9.86], [3.0, 7.48, 8.9], [3.84, 0.91, 2.83], [4.83, 9.55, 1.62], [1.1, 0.11, 2.28], [5.36, 3.58, 9.71], [3.53, 6.6, 5.83], [1.07, 7.57, 5.7], [7.26, 10.27, 8.99], [8.32, 3.85, 4.43], [3.79, 4.17, 1.39], [2.31, 9.83, 0.23], [0.14, 2.73, 5.15], [2.65, 4.74, 9.63], [3.45, 9.3, 6.53], [2.38, 8.75, 3.13], [9.9, 0.72, 7.46], [9.89, 4.29, 7.73], [10.64, 3.78, 10.6], [10.47, 4.05, 2.64], [6.73, 4.14, 1.66], [5.13, 0.71, 5.46]]}}, "density": {"method": "The volume that VASP's r²SCAN+rVV10 gave after the learned potential's quench.", "known_error": "It was 4% from the measured density (root mean square) in 45 oxide glasses and dense films.", "g_per_cm3": 4.98}, "thermal_conductivity": {"method": "Calculated by the harmonic theory of Allen and Feldman, in r²SCAN+rVV10 without spin, by our plane-wave PAW DFT code. That relaxed the cell's atoms again at its volume, to 0.003 eV/Å, and found its force constants by perturbation theory, at 500 eV and Γ. They were interpolated to 4×4×4 wavevectors, with the long-ranged forces of the Born charges. A mode's diffusivity sums its couplings to the others by the heat flux, and we gave that sum's delta function a Gaussian's standard deviation of 1.1 meV, which is four spacings of the lower half of the modes. The modes have Bose–Einstein statistics, and the structure is frozen at every temperature. Anharmonicity, the long free paths of sound waves, any electrons' heat and a film's interfaces are left out.", "known_error": "It usually reads low, and it failed its check on films. For about 55 bulk oxide glasses at room temperature, it gave a median 0.8 of the measured value, and 0.65 to 1.1 for eight in ten. About a quarter of those were measured as diffusivities, which we multiplied by our own heat capacities. For 19 oxide and nitride films the median was 0.8 too, but that range was 0.5 to 1.6, and it predicted the changes between one laboratory's films no better than assuming none. In–Zn and In–Ga–Zn oxides read 0.45 to 0.75, and no oxide of Hf or Zr could be checked. Other temperatures are nearly unchecked, and the cold values can be much lower still, as Si₃N₄'s was at 100 K.", "at_300_k_w_per_m_k": 0.828, "along_x_y_and_z_at_300_k_w_per_m_k": [0.876, 0.837, 0.77], "by_temperature_w_per_m_k": {"100 K": 0.463, "150 K": 0.613, "200 K": 0.711, "250 K": 0.779, "300 K": 0.828, "400 K": 0.888, "500 K": 0.922, "600 K": 0.942}}, "dielectric_response": {"method": "Perturbation theory in r²SCAN+rVV10 by our DFT code, on a shifted 2×2×2 mesh, with the ions' part from the harmonic modes at Γ. One soft mode can dominate that part in a cell.", "known_error": "These weren't themselves checked against measurements. In 356 oxide cells both constants were a median 2% above those of a method in VASP, whose static constant erred by about 25% against measured oxides. That one was 1.6 to 1.8 times too high for five of nine films with much La or Zr, and only 0.4 to 0.6 of the four highest measured constants, those of Nb₂O₅, SrTa₂O₆, LaLuO₃ and a bismuth borate.", "electronic_dielectric_constant": 3.42, "static_dielectric_constant": 11.1, "mean_born_charges_e": {"Ga": 2.95, "Ge": 3.48, "O": -1.91}}, "run_times": ["r²SCAN+rVV10 relaxation, perturbation theory with a field and Allen–Feldman sums in our DFT code (99 atoms): 660 s on 16 vCPUs (AMD EPYC)."]}